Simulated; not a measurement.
{"formula": "MnGe", "space_group": "P6/mmm", "property": "optical response and colour of a metal", "method": {"name": "r²SCAN", "program": "dft", "known_error": "In our tests on 21 metals, its reflectance near 633 nm missed the measured one by 4 percentage points in the median, but by 19 to 28 in copper, TiN and AuAl₂, and in an earlier test by 38 in VN."}, "notes": ["The spectrum is that of independent particles, without local fields or spin–orbit coupling. The free electrons' damping isn't calculated, but taken as 0.1 eV. The transitions between bands are smeared by 0.1 eV, and their lifetimes, which would smooth peaks and dips, are left out.", "A reflectance is a flat surface's at normal incidence, and the colour is that of its mirror reflection in daylight. They and ε are means over polarisations. The film is free-standing and has that mean ε, and the sunlight is AM1.5G. The sphere is far smaller than the wavelength, and a value for a range is a mean over photon energy.", "These are the figures of the magnetic order that is given, and can change much with that order. The plasma energy and colour can be far off if the moments are false.", "The lowest plasmon is taken as the first energy at which ε₁ rises through zero with an ε₂ under 2, or under 5 if that zero is sharp. The strongest peak of energy loss can lie far higher. Over 8 eV ε₁ often grazes zero, so the plasmon can be many eV wide, and another zero could have counted. Its energy hasn't been tested against measurement.", "The remaining notes are on the crystal's structure and ground state.", "r²SCAN can give a metal moments that are too large, or that the real one lacks, and can choose the wrong order."], "caution": "The crystal's structure or ground state is in some doubt; see the notes after the results.", "structure": {"cell": {"a": 5.074, "c": 4.094}, "sites": [["Mn", "3f", 0.5, 0, 0], ["Ge", "1a", 0, 0, 0], ["Ge", "2d", "1/3", "2/3", 0.5]], "relaxed_in": "r²SCAN", "starting_structure": "a calculated one from the Open Quantum Materials Database"}, "values": {"unscreened_plasma_energy_of_free_electrons_eV": 4.5, "least_unscreened_plasma_energy_over_polarisations_eV": 3.22, "polarisation_of_plasmon_and_onset": "along c", "lowest_plasmon_eV": 18.32, "interband_onset_eV": null, "reflectance_percent": {"450 nm": 48, "550 nm": 51, "633 nm": 52, "650 nm": 52}, "permittivity_at_633_nm": {"ε1": 5.7, "ε2": 22}, "interband_ε2": {"0.5 eV": 24, "0.75 eV": 18, "1 eV": 17, "1.25 eV": 20, "1.5 eV": 20, "2 eV": 22, "3 eV": 11, "5 eV": 11}, "colour_CIELAB": {"L*": 77, "a*": -1, "b*": 3, "C*": 3}, "sunlight_absorbed_by_an_opaque_piece_percent": 46, "daylight_through_a_10_nm_film_percent": 23, "width_of_hyperbolic_range_eV": 0.0, "absorption_of_a_small_sphere_in_water_um2_per_um3": {"400 to 700 nm": 16, "700 to 1350 nm": 5.3}, "mean_interband_ε2_from_800_to_2500_nm": 19}, "ground_state": {"method": "r²SCAN", "program": "dft", "energy_above_hull_meV_per_atom": 56, "magnetic_order": "ferromagnetic"}, "notes_on_the_results": {"notes": ["The free electrons' plasma energy is 4.50 eV (3.2 across c and 6.3 along c). The plasmon is given for light polarised along c, where the crystal conducts best. That polarisation's ε₁ first rises through zero at 2.01 eV, but with an ε₂ of 12 that is too damped to count as a plasmon. The lowest zero that is sharp, or has little loss, is the plasmon at 18.32 eV.", "Up to 8 eV, the mean ε₂ of the transitions between bands has local peaks of 22 at 2.0 eV and 15 at 4.4 eV. For light polarised along c, the ε₂ of the transitions between bands is already over 1 at 0.3 eV, the lowest energy that is looked at, so no onset is given. A clear window, in which it stays under 1 just above the plasmon, is looked for only where the plasmon lies under 5 eV.", "At 633 nm, by axis, ε is 9.2 + 27i across c and −1.1 + 12i along c. Depending on the polarisation, it reflects 54% across c and 47% along c, a contrast of 7 points.", "The absorption of a small sphere of it in water has no strong, clear peak between 0.5 and 5 eV, but rises to 43 μm² per μm³ by 5 eV. The sphere's plasmon needs ε₁ near −3.5 and a small ε₂.", "From 0.66 eV to 2.01 eV, ε₁ is negative for one polarisation and positive for another, and that is the widest of several such stretches. But to count as hyperbolic it has to be larger in size than ε₂ in both, and no such range is 0.05 eV wide. Within that stretch it comes nearest at 1.04 eV, where ε is 14 + 21i across c and −18 + 18i along c.", "The remaining notes are on the crystal's structure and ground state.", "Another structure of this formula, one built by analogy with a form of NiGe, in space group P6_3/mmc, lies 26 meV per atom below the crystal."]}, "run_times": {"this_property": ["r²SCAN single point with independent-particle optics (6 atoms, 1,200 k-points, 44 empty bands, spin-polarised): 16 min on 4 vCPUs (AMD EPYC)."]}}